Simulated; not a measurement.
{"formula": "CaCN2", "space_group": "R-3m", "property": "point defect", "of": {"defect": "interstitial H"}, "method": {"name": "HSE06 supercell at one k-point, with the atoms held where r²SCAN left them after a search in PBEsol, and corrected for its size", "program": "VASP 6.6.1, with our DFT code for the band gap and the permittivities, and pydefect 0.10.1 for the correction", "known_error": "Hydrogen's levels were 0.09 eV from measured ones on average in eight semiconductors, though in wide gaps it came out deep where a shallow state is also seen."}, "notes": ["Charges from +1 to −1 were calculated, in a supercell of 64 atoms whose images lie 9.8 Å apart. There, at one mean-value k-point, away from Γ, VASP relaxed nine defect structures with PBEsol, and then, with r²SCAN, the best at each charge that the defect held. A relaxation stops, often at its first step in the second functional, once it is predicted to gain under 4 meV more in the first or 8 meV in the second, and that gain is counted. One that runs out of steps may have up to 50 meV left. The size correction (after Kumagai and Oba) uses a static permittivity of 6.1 to 10.3 by axis.", "Only its likeliest places were calculated, so a lower one may have been missed. Only the nearest neighbours are listed, so longer bonds may be left out.", "The remaining notes are on the crystal's structure and ground state.", "The gap in r²SCAN is typically 20 to 30% too narrow, by our tests."], "caution": "Some of these results are doubtful; see the notes after them.", "structure": {"cell": {"a": 3.683, "c": 14.795}, "sites": [["Ca", "3a", 0, 0, 0], ["C", "3b", 0, 0, 0.5], ["N", "6c", 0, 0, 0.417]], "relaxed_in": "r²SCAN", "starting_structure": "a measured one from the Crystallography Open Database"}, "values": {"host_band_gap_eV": 4.82, "stable_charges": [1, -1], "transition_levels": [{"charges": "+1/-1", "above_valence_band_eV": 2.76, "below_conduction_band_eV": 2.06}]}, "ground_state": {"method": "r²SCAN", "program": "our DFT code", "energy_above_hull_meV_per_atom": 0, "magnetic_order": "none"}, "notes_on_the_results": {"notes": ["VASP then ran HSE06 on three of the defect's structures and on the perfect cell, with the atoms held. Those are the states that were stable in r²SCAN or might become so, and the hybrid hasn't tested any other charge. The valence-band top is the perfect cell's highest level, moved by r²SCAN's step from its k-point to the true top, and the gap of 4.8 eV is HSE06's by our DFT code.", "As the Fermi level rises through the gap, the defect's charge goes from +1 to −1. (+1/−1) lies 2.76 eV above the valence-band top and 2.06 eV below the conduction-band bottom. It takes more than one electron at once (negative U), and there the charge 0 lies 0.58 eV higher.", "Counting from the valence-band top, the study from r²SCAN's energies, in the same gap, has (+1/−1) at 2.64 eV.", "At a charge of +1, it has 1 N at 1.04 Å. At a charge of −1, it has 1 C at 1.15 Å.", "HSE06 often makes so wide a gap too narrow, by a few tenths of an eV or, in the widest, by over 2 eV, so levels may lie further from one edge or both than is given, and one just inside the true gap may be missed."]}, "run_times": {"this_property": ["Our DFT code, r²SCAN single point (4 atoms, 196 k-points): 3 s on 4 vCPUs (AMD EPYC).", "Our DFT code, HSE06 single point with band energies (4 atoms, 108 k-points, bands at 3 k-points): 8 s on 16 vCPUs (AMD EPYC).", "Our DFT code, r²SCAN single point with band energies (4 atoms, 320 k-points, bands at 4 k-points): 5 s on 4 vCPUs (AMD EPYC).", "Our DFT code, r²SCAN DFPT Γ-point phonons, permittivity and Born charges with their ground state (4 atoms, 196 k-points, further k-points of its own for the field's response): 13 s on 4 vCPUs (AMD EPYC).", "pydefect, finite-size charge corrections, 11 runs: 2 to 4 s each on 4 vCPUs, summing to 26 s.", "Its runs, timed or not, include those on the perfect crystal, and the semilocal search for the defect's structures."]}}